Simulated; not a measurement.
{"title": "Diffusion of Cr through TaB₂, by Ta vacancies", "series": ["Cr in conducting borides, oxides and phosphides, on a metal's site", "Guests in TaB₂, on the Ta site"], "method": "Plane-wave PAW DFT in our DFT code, in a neutral periodic cell of the ideal crystal, of fixed size, at 0 K, with no zero-point energy or spin–orbit coupling. The learned potential PET-OMat-S 1.0 proposed starting structures, and gives none of the values. r²SCAN relaxed them with quicker settings: a 2×2×2 k-mesh, a smearing of 0.2 eV, coarser grids, larger cores for a host's late metals, and plane waves that fade out around 390 eV. r²SCAN's energies are single points at those structures, on a 6×6×5 mesh (interpolated from a coarser one) with that cutoff at 510 eV and a search for lower electronic and magnetic states, and are extrapolated from a smearing of 0.1 eV to none. PBEsol, RPBE and optB86b-vdW gave single points on the coarse mesh, with spin only where r²SCAN has moments and with those structures stretched to each one's own lattice, and take r²SCAN's correction for the mesh. Tantalum has 13 valence electrons.", "search": "The potential found 9 forms and tried 63 paths between them. r²SCAN then made 16 relaxations, screened the saddles that could matter by single points, and made 8 climbing-image elastic bands, from bent starts. No saddle's vibrations were calculated. The search allows one vacancy, within 5.6 Å of the guest, and at most one host atom on a wrong site, so it leaves out clusters of vacancies. This is diffusion through the perfect lattice, while in a real film grain boundaries are often much faster.", "definitions": "The migration barrier is the highest saddle of the lowest path found on which the guest can travel without end, over the defect's lowest form. The pair has to travel as a whole, so the vacancy must also get round the guest, or leave it and come back. A binding energy is positive where the two attract. The activation energies are the highest saddle over the lone guest on its site, with and without the cost of making the vacancy, and hold at low temperature while few guests are paired. But where a vacancy costs less than the binding energy, most guests on these sites are paired in equilibrium, so the one with equilibrium vacancies counts from the pair, and equals the migration barrier. Clusters aren't allowed for. A guest that prefers another sort of site has to pay that difference too. A removed host atom joins its own pure element (body-centred cubic Ta; α-rhombohedral B), so energies for different sites aren't for one equilibrium. A relaxation volume is by how much the defect would swell the crystal at a fixed shape (which the bulk modulus also assumes), and directions are on the conventional cell's three axes.", "known_errors": "Against measurements, the main method's activation energies with equilibrium vacancies, taken at a pure element's chemical potential or midway between the two and not at these records' narrower limits, were 51% off on average (2.25 eV, and at worst 101% too high, for Mo in MoSi₂) for 10 cases in TiC, ZrC, NbC, NiAl, MoSi₂, TiSi₂, CoSi₂ and TiN, and 9 were too high. That misses our mark for the values. The other functionals erred alike. The cell's size and the search's limits explain a part. The rest, which wasn't tested, is probably that real samples are off stoichiometry, and diffuse by clusters of defects or along boundaries. So diffusion in a real film may be many decades faster. The barrier wasn't checked apart from the other terms. In tests, a final mesh 1.6 times as dense moved 9 barriers by 0.01 eV on average (0.4% of their size, and 0.03 eV at most), and 21 vacancies' formation energies by 0.03 eV on average (1.4% of their size, and 0.13 eV at most). Cells of twice the size moved 14 barriers by 0.09 eV on average (3.0% of their size, and 0.39 eV at most), and 12 vacancies' formation energies by 0.07 eV on average (2.3% of their size, and 0.29 eV at most). VASP in our DFT code's place moved 7 barriers by 0.01 eV on average (0.3% of their size, and 0.02 eV at most), and 4 vacancies' formation energies by 0.01 eV on average (0.3% of their size, and 0.02 eV at most). The search can miss a lower path or form. Of 53 routes that a test searched again, twice as hard and with other potentials, 4 ended with a saddle or a resting form over 0.1 eV lower, and 2 with one that much higher, by up to 23% of the barrier. Binding energies are less sure in proportion. The denser mesh moved 7 of them by 0.03 eV on average (9% of their size, and 0.06 eV at most), and the larger cells moved 10 by 0.04 eV (10%, and 0.14 eV at most).", "host": {"name": "TaB₂", "structure": "AlB₂ type", "space_group": "P6/mmm (191)", "r²SCAN lattice constants, Å": [3.09, 3.09, 3.304], "r²SCAN bulk modulus, GPa": 315, "supercell": "192 sites, at least 12.36 Å from their images", "formation energy, eV per atom": {"r²SCAN": -0.68, "PBEsol": -0.71, "RPBE": -0.63, "optB86b-vdW": -0.66}, "r²SCAN mean Bader charges, e": {"Ta": 1.52, "B": -0.76}}, "values": {"migration barrier, eV": {"r²SCAN": 5.49, "PBEsol": 5.41, "RPBE": 5.04, "optB86b-vdW": 5.09}, "vacancy's formation energy, eV": {"against pure Ta": {"r²SCAN": 0.17, "PBEsol": 0.76, "RPBE": 0.18, "optB86b-vdW": 0.42}}, "binding energy of the lowest pair, eV": {"r²SCAN": -0.01, "PBEsol": -0.02, "RPBE": -0.02, "optB86b-vdW": -0.02}, "activation energy at a fixed concentration of vacancies, eV": {"r²SCAN": 5.5, "PBEsol": 5.43, "RPBE": 5.06, "optB86b-vdW": 5.11}, "r²SCAN binding energy of a pair 5.35 Å apart, eV": -0.01, "the path's highest hop that moves the guest": {"in which": "the guest moves 2.89 Å", "its top over the lowest pair, eV": {"r²SCAN": 2.74, "PBEsol": 3.01, "RPBE": 2.64, "optB86b-vdW": 2.81}}, "directions": "That barrier is for travel within the (0 0 1) plane or any equivalent. A vacancy that goes further than 5.6 Å from the guest wasn't tried, and might open more directions at that barrier.", "migration barrier in all three dimensions (an upper bound), eV": {"r²SCAN": 8.28, "PBEsol": 8.3, "RPBE": 7.63, "optB86b-vdW": 7.91}, "agreement": "r²SCAN, PBEsol, RPBE and optB86b-vdW put the migration barrier from 5.04 to 5.49 eV, a spread of 8% of r²SCAN's value."}, "rates": {"about": "Each is log₁₀ of a rate in s⁻¹, as ν exp(−E/kT) with that functional's energy. ν is 3.8 THz, the frequency in a sine-shaped well of the limiting hop's r²SCAN height, length and mass. That leaves out the entropy and the number of equivalent hops, which can add two or more decades, and an error of 0.1 eV is 0.75 decades at 400 °C.", "one pair's passages over the highest saddle": {"100 °C": {"r²SCAN": -61.6, "PBEsol": -60.5, "RPBE": -55.5, "optB86b-vdW": -56.1}, "400 °C": {"r²SCAN": -28.6, "PBEsol": -27.9, "RPBE": -25.1, "optB86b-vdW": -25.5}, "800 °C": {"r²SCAN": -13.2, "PBEsol": -12.8, "RPBE": -11.1, "optB86b-vdW": -11.3}}}, "the lowest form, in r²SCAN": {"form": "The guest is on a site of Ta, 0.01 Å from its centre. Empty site: Ta (5.3 Å from the guest).", "guest's nearest atoms' distances, Å": {"B": [2.4, 2.4, 2.4, 2.41, 2.41, 2.41, 2.41, 2.41, 2.41, 2.41, 2.41, 2.41], "Ta": [3.09, 3.09, 3.09, 3.09, 3.1, 3.1]}, "guest's Bader charge, e": 1.08, "guest's Bader volume, Å³": 8.9, "guest's moment, μB": 2.76, "relaxation volume, Å³": -6.3, "atoms around the guest (x y z from it, Å)": "B 1.52 -0.88 -1.64; B 1.52 -0.88 1.64; B -1.53 -0.88 -1.64; B -1.53 -0.88 1.64; B 1.53 0.89 -1.63; B 1.53 0.89 1.63; B -1.53 0.89 -1.63; B -1.53 0.89 1.63; B 0.00 1.77 -1.63; B 0.00 1.77 1.63; B 0.00 -1.78 -1.63; B 0.00 -1.78 1.63; Ta 3.09 0.01 0.00; Ta -3.09 0.01 0.00; Ta 1.54 -2.68 0.00; Ta -1.54 -2.68 0.00; Ta 1.55 2.69 0.00; Ta -1.55 2.69 0.00; Ta 0.00 0.00 -3.32; Ta 0.00 0.00 3.32"}, "the highest saddle, in r²SCAN": {"on a hop in which": "an atom of Ta moves 3.07 Å", "that atom's nearest atoms' distances, Å": {"B": [2.08, 2.08, 2.31, 2.31, 2.44, 2.44, 2.44, 2.44], "Cr": [2.49]}, "guest's nearest atoms' distances, Å": {"B": [2.16, 2.17, 2.26, 2.26, 2.29, 2.29, 2.55, 2.55, 2.58, 2.58], "Ta": [2.49, 2.77, 2.79]}, "guest's Bader charge, e": 0.82, "guest's Bader volume, Å³": 8.9, "guest's moment, μB": 1.75, "relaxation volume, Å³": 0.6, "guest's moment in the other methods, μB": {"PBEsol": 0.0, "RPBE": 0.98, "optB86b-vdW": 0.49}, "atoms around the guest (x y z from it, Å)": "B -1.20 0.67 -1.68; B -1.20 0.67 1.68; B 0.36 1.51 -1.65; B 0.36 1.51 1.65; B -1.14 -1.10 -1.65; B -1.14 -1.10 1.65; Ta 2.15 -1.26 0.00; B 1.90 0.55 -1.61; B 1.90 0.55 1.61; B 0.45 -1.97 -1.61; B 0.45 -1.97 1.61; Ta -1.22 2.49 0.00; Ta -2.78 -0.22 0.00; B 1.93 -1.14 -2.06; Ta 1.91 2.37 0.00; B 1.93 -1.14 2.06; Ta -1.10 -2.87 0.00; Ta 0.35 -0.22 -3.41; Ta 0.35 -0.22 3.41"}, "path": {"about": "Energies here are r²SCAN's with the quicker settings, over form A, which is the lowest with the final ones. These hops can be repeated without end, and each round advances the guest by 1.55 Å along [1 0 0] on average.", "forms": {"A": {"energy, eV": 0.0, "form": "The guest is on a site of Ta, 0.01 Å from its centre. Empty site: Ta (5.3 Å from the guest)."}, "B": {"energy, eV": 0.25, "form": "The guest is on a site of Ta, 0.1 Å from its centre. Empty site: Ta (3.0 Å from the guest)."}}, "hops": [{"from": "B", "to": "B", "in which": "an atom of Ta moves 3.07 Å", "top, eV": 5.44}, {"from": "B", "to": "B", "in which": "the guest moves 2.89 Å", "top, eV": 2.68}]}, "notes_on_the_results": {"doubts": ["In r²SCAN this ideal crystal would gain by forming vacancies at any chemical potentials, so a real one probably differs from it, and nothing is given for an equilibrium."]}, "run_times": ["r²SCAN relaxation of the perfect supercell, in our DFT code (192 atoms): 106 s on 16 vCPUs (AMD EPYC).", "r²SCAN single points at the full cutoff, on the fine mesh with a search for lower electronic states, and on the coarse mesh, in our DFT code, 2 runs (191 to 192 atoms): 497 to 522 s each on 32 vCPUs (AMD EPYC).", "single points in PBEsol, RPBE, optB86b-vdW, in our DFT code, 2 runs (191 to 192 atoms): 275 to 347 s each on 8 vCPUs (AMD EPYC).", "relaxations of a reference crystal or molecule in each functional, in our DFT code, 8 runs (1 to 36 atoms): 5 to 52 s each on 8 vCPUs (AMD EPYC).", "a search for forms and paths with the learned potential PET-OMat-S 1.0, which only proposes structures (191 atoms): 1,576 s on 8 vCPUs (AMD EPYC).", "a stretch of the search for the lowest path, which is many r²SCAN relaxations and elastic bands, in our DFT code (191 atoms): 734 s on one H100.", "r²SCAN single points at the full cutoff, on the fine mesh with a search for lower electronic states, and on the coarse mesh, in our DFT code, 6 runs (191 to 192 atoms): 34 to 41 s each on one H100.", "single points in PBEsol, RPBE, optB86b-vdW, in our DFT code, 2 runs (191 to 192 atoms): 31 to 173 s each on one H100.", "a search for single sites' forms with the learned potential PET-OMat-S 1.0, which only proposes structures, 2 runs (191 to 192 atoms): 78 to 785 s each on 4 vCPUs (AMD EPYC, Intel Xeon).", "r²SCAN relaxations of one site, in our DFT code, 2 runs (191 to 192 atoms): 107 to 533 s each on 8 vCPUs (AMD EPYC, AMD EPYC 9755)."]}